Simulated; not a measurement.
{"formula": "KLiAg2Cl6", "space_group": "P1", "property": "orbital make-up of the electronic states", "method": {"name": "r²SCAN+rVV10, with Löwdin's projections of the states", "program": "our DFT code", "known_error": "In our tests on 61 crystals, our DFT code and VASP agreed within 0.05 eV on a centre and 1 point on a share nine times in ten, but another choice of orbitals often changes a share by 10 to 60% of itself, and typically moves a centre by 0.1 eV, or by 0.3 for an early metal's d and 0.7 for a metal's p."}, "notes": ["Our DFT code projects the states on free atoms' orbitals, made orthogonal by Löwdin's method, and our own script averages over energy, so counts and shares are approximate.", "A shell's centre is the mean energy of the middle 80% of its filled states, over all its element's atoms, and its marks are the means around their 10% and 90% points. Its count includes its share of the bonds, so a formally empty shell has one too.", "Energies are from the Fermi level, and states are counted down to −12 eV, or −17 for K 3p and Cl 3p. A shell may have gaps between its marks, so its centre is a mean and needn't be a level. Weight in a distant band can pull a mark far out, and the centre too.", "Densities of states are of both spins, and are converged to about 5%, except beside narrow peaks and in dips. Those at the Fermi level are averaged over about 0.1 eV, so beside a steep edge they take in its tail.", "The empty d shell of K isn't projected on, though those of Ca, Sr and Ba are. So the other atoms' figures take in part of that weight, and can read up to about a fifth higher than they would beside one of those three.", "The rest of the states lies in shells that aren't named, such as most elements' outer s, or in no orbital, as between the atoms. Most metals' empty p shells aren't projected on, so their neighbours' counts and shares take in part of that weight."], "caution": "The crystal's structure or ground state is in some doubt; see the notes after the results.", "values": {"filled_shells": {"K 3p": {"electrons_per_atom": 6.0, "centre_eV": -12.26, "lower_mark_eV": -12.3, "upper_mark_eV": -12.2}, "Ag 4d": {"electrons_per_atom": 9.5, "centre_eV": -3.6, "lower_mark_eV": -5.1, "upper_mark_eV": -1.5}, "Cl 3p": {"electrons_per_atom": 5.6, "centre_eV": -2.48, "lower_mark_eV": -4.7, "upper_mark_eV": -1.2}}, "states_at_the_fermi_level_per_eV_per_atom": 0.096, "mean_states_per_eV_per_atom_in_ranges_from_the_fermi_level": {"−1.5 to 0 eV": 0.61, "−0.3 to 0 eV": 0.16, "0 to 0.3 eV": 0.23, "0 to 1.5 eV": 0.13}, "shares_at_the_fermi_level_percent": {"Cl 3p": 63, "Ag 4d": 33, "the rest": 3}, "states_at_the_fermi_level_per_eV_per_atom_of_its_element": {"Ag 4d": 0.16, "Cl 3p": 0.1}}, "structure": {"cell": {"a": 6.676, "b": 6.83, "c": 6.787, "alpha": 63.65, "beta": 67.52, "gamma": 65}, "sites": [["K", "1a", 0, 0, 0], ["Li", "1a", 0.424, 0.6985, 0.4309], ["Ag", "1a", 0.3182, 0.2634, 0.1851], ["Ag", "1a", 0.8085, 0.7284, 0.6991], ["Cl", "1a", -0.031, 0.4671, 0.0328], ["Cl", "1a", 0.0536, 0.9657, 0.5537], ["Cl", "1a", 0.1893, 0.5223, 0.3904], ["Cl", "1a", 0.4751, 0.9576, 0.0228], ["Cl", "1a", 0.5959, 0.0152, 0.4185], ["Cl", "1a", 0.5899, 0.4867, 0.771]], "relaxed_in": "r²SCAN+rVV10", "starting_structure": "a calculated one from the Alexandria database"}, "ground_state": {"method": "r²SCAN+rVV10", "program": "our DFT code", "energy_above_hull_meV_per_atom": 40, "magnetic_order": "none"}, "notes_on_the_results": {"notes": ["Within 1.5 eV of the Fermi level the density of states, per eV and atom and averaged over about 0.1 eV, is highest (2.01) at the lower end of that range. Within 1.5 eV of the Fermi level it is lowest (0.000) at the upper end of that range.", "The remaining notes are on the crystal's structure and ground state.", "The ground state's bands, in r²SCAN+rVV10, touch or overlap only slightly, and that functional can close a real gap."]}, "run_times": {"this_property": ["Our DFT code, r²SCAN+rVV10 single point with density of states (10 atoms, 6×6×6 k-mesh, 11×11×11 k-mesh for the density of states): 3.0 min on 16 vCPUs (Intel Xeon)."]}}